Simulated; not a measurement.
{"formula": "La2TiO5", "space_group": "Pnma", "property": "core-level binding energy in X-ray photoemission", "of": {"line": "La 3d5/2"}, "method": {"name": "HSE06 without the valence electrons' spin–orbit coupling, with a core electron taken out of one atom in a supercell of 96 atoms, and the valence electrons relaxed (ΔSCF)", "program": "dft", "known_error": "In our tests without moments, this calculation in HSE06 put 15 measured lines of elements past Ti too low by 0.4 to 2.8 eV, so only differences between one element's crystals should be set against measurements."}, "notes": ["The hole leaves the supercell charged. The DFT code adds 0.42 eV for its periodic images, with the electrons' permittivity of 4.1 to 4.4 that it gives in r²SCAN.", "Counted from the valence band's top, an energy tells as much of that top as of the atom's charge, and a spectrum that is counted from the Fermi level would lie higher.", "A real line of La is often split, since a hole can change the filling of the f shell or couple to it, and this gives only one energy for it.", "The sites of La are numbered as the structure lists them, and a value without a site is the mean over its atoms.", "The energies are the calculation's own, with no measured line to set their scale. In the supercell, the DFT code's search for a lower state of the electrons was off. Satellites, vibrations and surfaces are left out.", "The remaining notes are on the crystal's structure and ground state.", "In a wide-gap oxide of Ti, V, Nb, Ta, Mo or W, the gap in r²SCAN is typically 0 to 15% below the measured edge of absorption, by our tests."], "values": {"binding_energy_from_the_valence_band_top_eV": 826.77, "binding_energy_from_the_valence_band_top_by_site_eV": {"La1": 826.89, "La2": 826.64}, "counted_from": "the valence band's top"}, "structure": {"cell": {"a": 11.038, "b": 3.929, "c": 11.431}, "sites": [["La", "4c", 0.096, 0.25, 0.2157], ["La", "4c", 0.1364, 0.25, 0.5608], ["Ti", "4c", 0.1935, 0.25, 0.8722], ["O", "4c", 0.0385, 0.25, 0.8299], ["O", "4c", 0.2264, 0.25, 0.0337], ["O", "4c", 0.2618, 0.25, 0.3758], ["O", "4c", 0.2811, 0.25, 0.7298], ["O", "4c", 0.4915, 0.25, 0.102]], "relaxed_in": "r²SCAN", "starting_structure": "a measured one from the Crystallography Open Database"}, "ground_state": {"method": "r²SCAN", "program": "dft", "energy_above_hull_meV_per_atom": 0, "magnetic_order": "none"}, "notes_on_the_results": {"notes": ["The same calculation in plain r²SCAN gives a mean of 829.16 eV. Part of that difference is the core's own, and alike in all of the element's crystals."]}, "run_times": {"this_property": ["HSE06 single point (32 atoms, 12 k-points): 35 s on 16 vCPUs (AMD EPYC).", "r²SCAN DFPT permittivity and Born charges with their ground state (32 atoms, 20 k-points, further k-points of its own for the field's response): 28 s on 16 vCPUs (AMD EPYC).", "pydefect, image-charge correction: 2 s on 4 vCPUs (Intel Xeon).", "HSE06 ΔSCF core-level binding energy from a ground state and a spin-polarised core-hole run, 2 runs (96 atoms, 4 k-points): 47 to 73 min each on 32 vCPUs.", "r²SCAN single point (32 atoms, 12 k-points): 16 s on 4 vCPUs (AMD EPYC).", "r²SCAN ΔSCF core-level binding energy from a ground state and a spin-polarised core-hole run, 2 runs (96 atoms, 4 k-points): 2.9 to 7.4 min each on 16 vCPUs (AMD EPYC).", "Together these used 67 vCPU-hours."]}}